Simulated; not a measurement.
{"formula": "Ba2TiO4", "space_group": "P2_1/c", "property": "an error bar on a formation energy", "method": {"name": "BEEF-vdW's ensemble, starting from the crystal as relaxed in r²SCAN", "program": "VASP 6.6.1", "settings": {"compare": "elements"}, "run_in": "BEEF-vdW", "as_run": ["Energies in BEEF-vdW, by VASP. Each spread is one standard deviation over its ensemble of functionals, with the structures and densities held.", "The crystal was relaxed again in BEEF-vdW, without spin, as its ground state had no moments, and its volume grew by 3.9%."], "by_quantity": ["formation energy: BEEF-vdW, with its ensemble's spread"], "in_general": "The crystal, its elements and competing phases are relaxed in BEEF-vdW, which has an ensemble of variants (Wellendorff et al., 2012). All variants are GGAs with the same dispersion, so their spread misses shared errors. Of our 124 nonmagnetic compounds, 65% had a measured enthalpy within one spread. BEEF-vdW's formation enthalpies averaged 0.18 eV per atom too shallow for insulators, 0.12 for carbides, nitrides and borides, and about right for intermetallics. VASP gives the energies, their parts, forces and stresses, and ASE makes the ensemble's members from the parts. Our own scripts step the structures to their minima, take differences between phases, and work out the members' spread and shares."}, "notes": ["Energies in BEEF-vdW, by VASP. Each spread is one standard deviation over its ensemble of functionals, with the structures and densities held.", "It wasn't set against any competing phase."], "values": {"formation_energy_in_BEEF-vdW_in_eV_per_atom": -3.107, "spread_of_the_formation_energy_over_BEEF-vdW's_ensemble_in_eV_per_atom": 0.277}, "structure": {"cell": {"a": 6.148, "b": 7.682, "c": 11.873, "beta": 117.45}, "sites": [["Ba", "4e", 0.0251, -0.0011, 0.3007], ["Ba", "4e", 0.3069, 0.1594, 0.0743], ["Ti", "4e", 0.3434, 0.72, 0.0828], ["O", "4e", 0.1424, 0.6755, 0.6375], ["O", "4e", 0.2591, 0.6813, 0.4281], ["O", "4e", 0.2791, 0.0091, 0.5655], ["O", "4e", 0.3336, 0.2397, 0.8116]], "relaxed_in": "r²SCAN", "starting_structure": "a measured one from the Crystallography Open Database"}, "notes_on_the_results": {"notes": ["The crystal was relaxed again in BEEF-vdW, without spin, as its ground state had no moments, and its volume grew by 3.9%.", "Formation energy: −3.107 eV per atom, with a spread of 0.277, from bcc Ba (space group Im-3m), hcp Ti (space group P6_3/mmc) and O₂ molecules."], "on_the_method": {"uncertainty_of_the_calculation": {"formation energy": "0.28 eV per atom"}}}, "run_times": {"this_calculation": ["VASP, BEEF-vdW single point, 2 runs (28 atoms): 2.1 min (12 k-points, light settings) and 5.8 min (40 k-points) on 32 vCPUs (AMD EPYC).", "The learned potential PET-OMat, finite-difference Hessian to precondition DFT's relaxation (28 atoms): 11 s on 4 vCPUs (AMD EPYC).", "VASP, BEEF-vdW relaxation (28 atoms, 12 k-points, 5 steps): 9.4 min on 32 vCPUs (AMD EPYC).", "VASP, BEEF-vdW single point with its error ensemble (28 atoms, 40 k-points): 6.0 min on 32 vCPUs (AMD EPYC).", "VASP, BEEF-vdW single point with its error ensemble, 3 runs: from 15 s (1 atom, 12×12×12 k-mesh) to 4.4 min (2 atoms, 1 k-point, spin-polarised) on 16 vCPUs (AMD EPYC), summing to 5.2 min.", "Together these used 14 vCPU-hours."]}}